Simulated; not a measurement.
{"formula": "Ba3SrIn", "space_group": "C2/m", "property": "relaxed structure and formation energy", "method": {"name": "r²SCAN", "program": "dft", "known_error": "On alloys and other crystals with few anions or none in our tests, it missed measured formation enthalpies by 0.05 eV per atom and volumes by 1.5% on average. Its competing phases and elements may have used any of our builds. Put on one zero, their energies agreed within 0.13 meV per atom in nine of ten, but about one magnetic run in fifty ended in another state."}, "notes": ["A learned potential took the relaxation's first steps, and DFT finished it. No distortion of lower symmetry was looked for, except any that an order of spins or orbitals brings, so the crystal may be unstable against one.", "The hull is built from a list of measured and predicted phases of these elements, in the same method. Most of those were relaxed by a learned potential and then loosely by DFT, which in a few left the potential's cell as it was.", "The states at the Fermi level are averaged over about 0.1 eV.", "A label such as Ba1 counts that element's sites, in the structure's order.", "The formation energy is relative to bcc Ba, fcc Sr (ferromagnetic in r²SCAN, unlike the real metal; the moments lower that metal by about 8 meV per Sr atom) and tetragonal In.", "Our list of phases has no other structure of this formula, so none was compared."], "caution": "Some of these results are doubtful; see the notes after them.", "values": {"formation_energy_eV_per_atom": -0.25, "energy_above_hull_meV_per_atom": 35, "cohesive_energy_eV_per_atom": 2.31, "band_gap_eV": 0.0, "states_at_fermi_level_per_eV_per_atom": 0.78, "unenhanced_sommerfeld_coefficient_mJ_per_K2_per_mol_of_atoms": 1.85, "density_g_per_cm3": 3.84, "volume_Å3_per_atom": 53.11, "magnetic_order": "antiferromagnetic", "kind_of_order_is_decided_in_this_method": true, "net_moment_μB_per_formula_unit": 0.0, "dimensions_of_bonding": 3, "is_polar": false, "nearest_neighbours_Å": {"Ba–In": 3.55, "Sr–Sr": 4.19}, "neighbours": {"Ba1": "4 In (2 at 3.71 and 2 at 3.81 Å), 5 Ba at 3.83 to 4.37 Å and 4 Sr (2 at 4.51 and 2 at 4.75 Å)", "Ba2": "2 In at 3.55 Å (76° apart), 8 Ba at 4.05 to 4.56 Å and 2 Sr at 4.33 Å", "Ba3": "2 In at 3.59 Å (75° apart), 6 Ba at 4.30 to 4.56 Å and 3 Sr (2 at 4.53 and 1 at 4.78 Å)", "Sr": "3 Sr (1 at 4.19 and 2 at 4.37 Å) and 9 Ba at 4.33 to 4.78 Å", "In": "8 Ba at 3.55 to 3.81 Å"}, "lowest_mixture_of_other_formulas": [{"formula": "Ba28In11", "space_group": "Imm2", "share_of_atoms": 0.484, "formation_energy_eV_per_atom": -0.395, "structure_is_by_analogy": true}, {"formula": "Ba13Sr2", "space_group": "P-1", "share_of_atoms": 0.291, "formation_energy_eV_per_atom": -0.022, "structure_is_from": "Alexandria"}, {"formula": "Sr28In11", "space_group": "Imm2", "share_of_atoms": 0.225, "formation_energy_eV_per_atom": -0.388, "structure_is_from": "the Materials Project"}], "energy_above_that_mixture_meV_per_atom": 35}, "structure": {"cell": {"a": 23.221, "b": 4.368, "c": 10.845, "beta": 105.06}, "sites": [["Ba", "4i", 0.0032, 0, 0.1785], ["Ba", "4i", 0.1765, 0, 0.8859], ["Ba", "4i", 0.1948, 0, 0.2984], ["Sr", "4i", 0.4068, 0, 0.459], ["In", "4i", 0.3936, 0, 0.9395]], "relaxed_in": "r²SCAN", "before_relaxation": {"source": "a calculated one from the Alexandria database", "space_group": "C2/m", "cell": {"a": 23.505, "b": 4.39, "c": 10.364, "beta": 103.81}, "sites": [["Ba", "4i", 0.0011, 0, 0.1864], ["Ba", "4i", 0.1783, 0, 0.8864], ["Ba", "4i", 0.1944, 0, 0.3035], ["Sr", "4i", 0.4065, 0, 0.4579], ["In", "4i", 0.3979, 0, 0.94]]}}, "notes_on_the_results": {"notes": ["Only some starts reach its moments, and DFT often gives such a metal moments that the real one lacks, so this one's may not be real."]}, "run_times": {"relaxation_and_ground_state": ["The learned potential PET-MAD, first guess at the structure, which DFT may not use (10 atoms): 10 s on 4 vCPUs (Intel Xeon).", "r²SCAN single point, 3 runs (10 atoms): from 18 s (80 k-points, light settings) to 46 s (24 k-points, spin-polarised) on 4 vCPUs (AMD EPYC), summing to 83 s.", "r²SCAN single point, 6 runs (spin-polarised, light settings): from 25 s (10 atoms, 80 k-points) to 66 s (20 atoms, 40 k-points) on 16 vCPUs (AMD EPYC), summing to 4.5 min.", "r²SCAN relaxation, 7 runs: from 17 s (10 atoms, 192 k-points, 2 steps) to 6.1 min (10 atoms, 192 k-points, spin-polarised, 5 steps) on 16 vCPUs (AMD EPYC), summing to 16 min.", "r²SCAN single point with band energies (20 atoms, 96 k-points, bands at 98 k-points, spin-polarised): 2.4 min on 16 vCPUs (AMD EPYC).", "Together these used 6.2 vCPU-hours."]}}